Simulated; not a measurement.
{"film": "amorphous Ga–Zn oxide (Ga:Zn = 1:1)", "defect": "one added H", "method": "Plane-wave PAW DFT in VASP 6.6.1, with the potentials In_d, Ga_d_GW, Zn, O and H, at 450 eV, in a periodic amorphous cell of about 72 metal atoms, made self-consistent at the one k-point (¼, ¼, ¼). Each run begins with a rough one in PBEsol, which in a charged cell gives a BRMIX warning, as it starts from neutral atoms. Every run is a single point at a structure that r²SCAN relaxed in our DFT code, in a cell that a learned potential had quenched. A defect's structure is a minimum from a search about one site. It needn't be the lowest there, nor its charge the stable one. The cell has one defect for about 100 O, and a uniform background cancels any charge. Its O are matched to the perfect film's by the least movement, which also names any vacant site, and a distance from the defect is from the nearest of that site and its H. r²SCAN and LAK are meta-GGAs, and HSE06 is a screened hybrid. A quadrupole coupling, as NMR sees it, is C_Q = eQV_zz/h, where V_zz is the largest principal value in size of the electric field gradient at the nucleus, with the atoms at rest and no spin. η is that tensor's asymmetry, from 0 to 1, and near 1 the sign of C_Q means little. Q is 2.85783 for ²H, −25.58 for ¹⁷O, 772 for ¹¹⁵In, 107 for ⁷¹Ga and 122 for ⁶⁷Zn, in mb (Pyykkö, Mol. Phys. 116, 1328, 2018), the last good to 8%. The cores are frozen, so their polarisation is left out. The atoms described are any H, any hydroxyl's O, the nearest metal to any H on metal and, where electrons are trapped, the nearby metal or pair of metals whose spheres gain most s electrons in r²SCAN. Beside an H, those must also match the metals that hold the electrons in our DFT code. If that leaves no O or no metal, the most changed one is added, which is that within 4 Å whose 1s level the defect moves most, up or down. In, Ga and Zn count as bonded to O within 2.65, 2.35 and 2.5 Å, and to H within 2.45, 2.2 and 2.25, and H to O within 1.3.", "film's_making": "The film is modelled by 8 cubic, periodic and stoichiometric cells of 162 atoms, with no surface and no hydrogen of their own. A learned potential cooled each from a melt, at 10 K/ps from 1,900 to 700 K, at no pressure. r²SCAN relaxed the cells to zero pressure, though a cube keeps a shear stress of about 1 GPa, and aged them: it put a vacancy (neutral, and +2) or a proton at each O, or a hydride beside each metal atom, relaxed, undid that and relaxed again, and kept any form that was over 0.04 eV lower with no O–O or metal–metal bond. A wider search can still find lower ones. A sputtered or ALD film isn't made so, and its structure may differ.", "known_errors": "Against PySCF's r²SCAN with all electrons in 11 small molecules, the gradients at In, Ga and Zn were on average 10 to 12% too small with the usual potentials, and 2 to 4% with semicore ones, which free the next s and p shells. With either they were about 4% too small at O, and 3% too large at H. In four cells of amorphous InGaZnO₄, semicore potentials raised In's by 10%, Ga's by 9% and Zn's by 4%. No value here is corrected for that. In five defects' cells with the usual potentials, a cutoff of 600 eV or four k-points moved an element's in r²SCAN by under 1% on average. No larger cell was tried, and no second code has repeated a film.", "lab_check": "Against seven measured couplings of Zn, Ga and O in crystalline oxides and hydroxides, r²SCAN's median miss was 20%, which misses our bar of 15%, LAK's 20% and HSE06's 18%. r²SCAN's were 20 to 26% too small at three Ga, 43% at the one Zn, and up to 17% too large at three O. With semicore potentials, which we tried afterwards, its median miss was 18%. We found none at In or H, or in a film.", "series": "Quadrupole couplings: added H atoms in amorphous Ga–Zn oxide (Ga:Zn = 1:1)", "cell": {"name": "cell 7, site 150", "atoms_with_no_defect": "Ga36 Zn36 O90", "side_Å": 12.69, "film's_density_g/cm³": 5.17}, "charge": "+1", "hydrogen_is": "a hydroxyl", "atoms_within_4_Å_of_the_defect_or_described_below,_by_their_numbers_in_this_cell,_xyz_in_Å": "H 162: 0.00 0.00 0.00; O 88: -0.14 -0.74 0.63; O 129: 0.35 1.71 -0.32; Zn 40: 2.13 0.89 -0.01; Zn 68: -1.23 1.84 0.66; Ga 0: -1.12 -2.13 -0.18; Zn 65: 0.95 -0.79 2.23; O 153: -0.82 -1.59 -1.95; O 131: 2.21 -0.47 -1.67; Ga 21: 0.91 -1.52 -2.48; O 150: -2.86 0.79 0.96; O 85: 2.71 -0.01 1.60; Ga 6: 0.15 2.76 -1.88; O 147: -2.91 -1.90 -0.02; Zn 55: -3.48 -0.01 -0.71; O 135: 0.88 1.67 -3.13; Zn 49: -3.07 -0.99 1.83; O 134: -0.37 -3.67 0.35; O 111: -1.76 -2.10 2.71; O 158: 0.23 -0.19 3.88", "nuclei": [{"nucleus": "²H of atom 162", "is": "a hydroxyl's H", "neighbours_(and_how_many_O_each_metal_has)": "nearest O at 0.981 and 1.77 Å; its O has Ga at 1.88 Å (4 O), Zn at 1.94 Å (4 O)", "C_Q_MHz": {"r²SCAN": 0.235, "LAK": 0.234, "HSE06": 0.236}, "η": {"r²SCAN": 0.07, "LAK": 0.07, "HSE06": 0.07}}, {"nucleus": "¹⁷O of atom 88", "is": "a hydroxyl's O", "neighbours_(and_how_many_O_each_metal_has)": "Ga at 1.88 Å (4 O), Zn at 1.94 Å (4 O); H at 0.981 Å", "from_the_defect_Å": 0.98, "in_the_perfect_film": "Ga at 1.84 Å (4 O), Zn at 1.89 Å (4 O), Zn at 2.07 Å (4 O)", "moved_from_there_Å": 0.24, "in_the_perfect_film_in_r²SCAN": {"C_Q_MHz": 4.17, "η": 0.77}, "C_Q_MHz": {"r²SCAN": 6.41, "LAK": 6.22, "HSE06": 6.58}, "η": {"r²SCAN": 0.75, "LAK": 0.86, "HSE06": 0.73}}, {"nucleus": "⁶⁷Zn of atom 68", "is": "the most changed metal within 4 Å", "neighbours": "O at 1.87, 1.94 and 1.96 Å; nearest metal Zn at 2.85 Å", "from_the_defect_Å": 2.32, "in_the_perfect_film": "O at 1.89, 1.96, 2.07 and 2.22 Å; nearest metal Zn at 3.03 Å", "moved_from_there_Å": 0.52, "in_the_perfect_film_in_r²SCAN": {"C_Q_MHz": 45.8, "η": 0.67}, "C_Q_MHz": {"r²SCAN": 50.0, "LAK": 50.7, "HSE06": 50.5}, "η": {"r²SCAN": 0.56, "LAK": 0.55, "HSE06": 0.6}}], "other_atoms_within_4_Å": {"columns": "the atom (and its neighbours), its distance from the defect in Å, C_Q in MHz in the perfect film in r²SCAN, the same here in r²SCAN, LAK and HSE06, and η here in r²SCAN", "rows": ["O 129 (GaZn2) 1.77 5.18 5.24 4.82 5.44 0.12", "Zn 40 (4 O) 2.31 -20.5 23.2 23.6 23.7 0.42", "Ga 0 (4 O) 2.41 14.5 19.4 19.5 20.0 0.88", "Zn 65 (4 O) 2.55 23.7 18.2 18.4 18.5 0.92", "O 153 (Ga2Zn) 2.64 5.11 4.81 4.44 5.01 0.11", "O 131 (Ga2Zn2) 2.81 3.77 3.81 3.53 3.99 0.18", "Ga 21 (4 O) 3.05 -11.7 -9.5 -9.4 -9.9 0.81", "O 150 (Zn4) 3.12 0.66 -1.18 -1.09 -1.21 0.11", "O 85 (GaZn3) 3.15 3.12 2.74 2.59 2.82 0.45", "Ga 6 (4 O) 3.34 18.2 20.1 20.0 20.9 0.91", "O 147 (GaZn3) 3.48 2.64 2.91 2.72 3.02 0.16", "Zn 55 (4 O) 3.55 38.8 39.1 39.7 39.5 0.20", "O 135 (GaZn2) 3.65 5.99 6.15 5.77 6.31 0.47", "Zn 49 (4 O) 3.70 22.7 22.5 22.9 22.9 0.61", "O 134 (GaZn2) 3.71 -3.42 -3.69 -3.49 -3.85 0.89", "O 111 (GaZn2) 3.86 3.90 3.80 3.64 3.88 0.41", "O 158 (GaZn2) 3.89 3.80 3.75 3.53 3.84 0.71"]}, "run_times": ["r²SCAN ground state, with core levels and field gradients, in VASP, 2 runs (162 to 163 atoms): 429 to 645 s each on 16 vCPUs (AMD EPYC, Intel Xeon).", "LAK ground state, with core levels and field gradients, in VASP (163 atoms): 565 s on 16 vCPUs (Intel Xeon).", "HSE06 ground state, with core levels and field gradients, in VASP (163 atoms): 3,152 s on 16 vCPUs (AMD EPYC)."]}